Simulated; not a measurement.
{"formula": "SrAu2Al2", "space_group": "P4/nmm", "property": "electron–phonon coupling and superconductivity", "method": {"name": "Harmonic phonons and their coupling to the electrons by linear response in r²SCAN, without spin–orbit coupling, and then the isotropic Eliashberg equations, with an assumed μ* of 0.13, the conventional value (arXiv:cond-mat/9604124), which we take at the phonons' root mean square energy", "program": "dft", "known_error": "In our tests on 39 superconductors it gave 0.3 to 5.5 times the measured transition temperature, and typically 1.3 times, on 20 its λ was typically 1.5 times the value inferred from experiment, and a few metals that hardly superconduct, or don't, got transitions of up to 12 K."}, "notes": ["The mesh of phonons stands for a supercell 13 Å wide. The electrons' smearing of 0.4 eV, with which the phonons were calculated, can hide a weak charge-density wave. For the sums over the Fermi surface, the phonons and their coupling were interpolated onto a much denser mesh.", "Spin–orbit coupling is left out, which may matter with Au.", "Our own script gets the gap at 0 K, which is Δ and not 2Δ, from the isotropic transition by Mitrović's fit, the coherence length from that gap, and the penetration depth from λ and the plasma energy, as means over directions for a crystal without defects.", "The remaining notes are on the crystal's structure and ground state.", "A real form can lie above another if it is made at high pressure or temperature. DFT can also misrank two forms, as r²SCAN puts rutile above anatase, and hcp Co above bcc."], "caution": "Some of these results are doubtful; see the notes after them.", "values": {"electron_phonon_coupling_lambda": 0.51, "lambda_by_the_element_that_moves": {"Sr": 0.06, "Au": 0.31, "Al": 0.14}, "three_lowest_branches_share_of_lambda_percent": 34, "most_strongly_coupled_share_of_the_zone_that_gives_half_of_lambda_percent": 45, "superconducting_temperature_K": 0.69, "superconducting_temperature_at_other_mu_star_K": {"0.10": 1.2, "0.16": 0.37}, "superconducting_temperature_anisotropic_K": 0.72, "superconducting_temperature_by_mcmillans_formula_K": 0.87, "superconducting_temperature_by_allen_and_dynes_formula_K": 0.89, "superconducting_gap_meV": 0.1, "london_penetration_depth_nm": 48, "coherence_length_nm": 920, "sommerfeld_coefficient_with_phonon_enhancement_mJ_per_K2_per_mol_of_formula_units": 7.6, "states_of_both_spins_at_fermi_level_per_eV_per_atom": 0.43, "plasma_energy_eV": 5.0, "root_mean_square_fermi_speed_1e6_m_per_s": 0.69, "coupling_weighted_logarithmic_mean_phonon_energy_meV": 9.4, "coupling_weighted_root_mean_square_phonon_energy_meV": 16, "lambda_times_mean_square_phonon_energy_meV2": 140, "phonon_energy_below_which_half_of_lambda_lies_meV": 8.0, "highest_phonon_energy_meV": 34}, "structure": {"origin_choice": 2, "cell": {"a": 4.486, "c": 10.556}, "sites": [["Sr", "2c", 0.25, 0.25, 0.2491], ["Au", "2a", 0.75, 0.25, 0], ["Au", "2c", 0.25, 0.25, 0.6295], ["Al", "2b", 0.75, 0.25, 0.5], ["Al", "2c", 0.25, 0.25, 0.8753]], "relaxed_in": "r²SCAN", "starting_structure": "a calculated one from the Materials Project"}, "ground_state": {"method": "r²SCAN", "program": "dft", "energy_above_hull_meV_per_atom": 8, "magnetic_order": "none"}, "notes_on_the_results": {"notes": ["The anisotropic transition temperature is from equations that let the gap vary over the Fermi surface, and follow the density of states away from the Fermi level. At a quarter of that temperature, the middle 90% of the states at the Fermi level have gaps of 0.093 to 0.129 meV, a spread of 34% of their mean. With a transition under 1 K, that spread is unsure, and isn't among the values.", "With an eighth of the points on the mesh for the Fermi surface, λ comes out within 1%, and the transition within 0.1 K. The full mesh's density of states is within 3% of the converged one. The phonons' own mesh wasn't refined. At q = (0, 0, 0.5), q = (0.5, 0, 0.5) and q = (0.5, 0.5, 0.5) in the reciprocal axes of the cell that is given, where a distortion would double the primitive cell, the phonons are merely interpolated, so an instability there could be missed.", "The remaining notes are on the crystal's structure and ground state.", "The crystal lies 8 meV per atom above another structure of this formula, one from OQMD in space group I4/mmm."]}, "run_times": {"this_property": ["r²SCAN single point, 2 runs (10 atoms): 6 s (75 k-points) and 15 s (432 k-points) on 4 vCPUs (AMD EPYC).", "r²SCAN relaxation (10 atoms, 196 k-points, 4 steps): 11 s on 16 vCPUs (AMD EPYC).", "r²SCAN DFPT electron–phonon coupling with its ground state, Boltzmann resistivity and Eliashberg equations (10 atoms, 216 k-points, 8-point q-mesh, 4,096-point fine k- and q-mesh): 23 min on 60 vCPUs (Intel Xeon).", "Together these used 23 vCPU-hours."]}}